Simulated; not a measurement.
{"fragment": "SiH3SiH2SiH2", "formula": "Si3H7", "covered_by": "Rh*, 32 in the cell, or 20.2 a nm²", "face": "MnP-type RhSi(011)", "about": "Part of a network of reactions for the thermal atomic layer deposition of RhSi on itself. The slab was cut from the crystal at rev-vdW-DF2's lattice (a = 5.570, b = 3.107, c = 6.393 Å), and is 7.0 Å thick, with its lowest 50% of atoms held and Si outermost. In rev-vdW-DF2 it had the lowest surface energy of 38 endings of 9 low-index faces that aren't polar, each in its smallest cell, at chemical potentials midway between those of the film's equilibria with its two neighbouring solids. In rev-vdW-DF2's tests of this slab with Cl, CO and an adatom, a finer k-mesh than the energies' moved an energy of adsorption by up to 0.02 eV (1.2%), and more held layers by 0.05 eV (3.8%), where the percentages are of those energies' mean size. The film is taken to be this form of the crystal, though it may grow in another, or be amorphous.", "method": "Plane-wave PAW DFT in our DFT code. rev-vdW-DF2 made the structures and vibrations, from starts that learned potentials proposed, and r²SCAN+rVV10, optB88-vdW and RPBE are single points on those structures. optB88-vdW is close kin to rev-vdW-DF2, so their agreement shows little. RPBE has no dispersion, so it binds large fragments too weakly, to the slab and to each other. A star marks what is adsorbed. Energies are electronic, with no zero-point energy unless they say so. PET-MAD ran with D3 dispersion. The slab is Rh48Si48, with its lowest 48 atoms held, in a cell of 1.58 nm² by 25 Å, with a dipole correction. Its k-mesh is 2×2 shifted for structures and 2×2 shifted for energies, which are extrapolated from a Gaussian smearing of 0.2 eV. Each energy had a search for lower electronic states. rev-vdW-DF2's also tested for a magnet, and the other methods have spin only where it found one. In a bond or a structure the slab's atoms are marked (s) and the layer's (l), and z is from the slab's highest atom under the layer alone. Atoms count as bonded within 1.22 times the sum of their covalent radii plus 0.1 Å, and hollows of different stacking aren't told apart. The layer serves as the surface. Its atoms stay near their places in the lowest arrangement found in which all touch the slab, and none of the slab's moves by over about 1.8 Å. Each energy is taken against that layer alone. Whatever the equation names is added to the whole layer. Whether such a layer would form, or last at a process's temperature, isn't tested here.", "the_layer_alone_in_rev-vdW-DF2": {"copies_by_their_bonds": {"Rh to 4 Rh and 2 Si": 8, "Rh to 1 Rh and 2 Si": 8, "Rh to 1 Si": 8, "Rh to 1 Rh and 1 Si": 8}, "contacts_of_bonding_length_between_copies": {"Rh–Rh": 96}, "it_rebuilds_the_face": "It moves atoms of the slab by up to about 0.8 Å."}, "known_errors": ["Against 9 binding energies of H, O and small molecules on Ru, Rh and Ir, derived from measurements, the mean absolute error was 0.33 eV (29% of the mean size) in rev-vdW-DF2, 0.49 (43%) in r²SCAN+rVV10, 0.33 (29%) in optB88-vdW and 0.29 (25%) in RPBE. In rev-vdW-DF2, all of them were too strong. RPBE's error is mostly that of NH₃ and two alkanes, which it binds too weakly or not at all. In rev-vdW-DF2, 7 differences between them of over 0.2 eV (0.61 on average) were 25% off, and 100% had the right sign. So rev-vdW-DF2 missed our pass mark (0.2 eV and 25%, with differences under 50% off and 85% right in sign). Trends between faces are barely tested. No measured case had a halogen, a precursor or a large ligand, or was on Mo or a compound.", "That check is of clean faces. Among spectators only two values were checked, water's binding among O on Ru and CO's barrier to burning among O on Rh (with 0.44 of a layer, against the measured 0.5), and the mean absolute error was 0.18 eV (20% of the mean size) in rev-vdW-DF2, 0.33 (37%) in r²SCAN+rVV10, 0.18 (21%) in optB88-vdW and 0.27 (30%) in RPBE. These are too few for a pass.", "A lower arrangement may exist. A fragment that is no step's reactant has seldom had such a start.", "Of 161 random states and tops on covered faces, a search twice as long from another seed found one lower by over 0.1 eV for 29 (18%), by 1.12 eV at most, and only a higher one for 25. It found one for 1 of the 2 that had none.", "In 14 random cases with no spin in the narrower cells, VASP's r²SCAN+rVV10 gave the saddles' heights over their two ends within 0.008 eV of this program's on average (1.0% of their mean size), and 0.04 eV at worst."], "search": "The learned potential PET-MAD relaxed 112 starts. Another learned potential relaxed the lowest again, with more starts. DFT relaxed 2 of the proposed structures.", "outcome": "No minimum was found in which it and the layer both stay whole. In rev-vdW-DF2 the lowest of the starts that broke gave 2 SiH* + 5 H* + Si*.", "run_times": ["a search for a fragment's layers with the learned potential PET-MAD (132 atoms): 3,037 s on 16 vCPUs (AMD EPYC).", "anneals by molecular dynamics, and relaxations with a learned potential, and not DFT (128 atoms): 124 s on one shared H100.", "relaxations with a learned potential, and not DFT, 2 runs (128 to 138 atoms): 2 to 38 s each on one shared H100.", "rev-vdW-DF2 relaxation of a slab in our DFT code, 6 runs (128 to 138 atoms): 249 to 1,183 s each on 16 vCPUs (AMD EPYC, Intel Xeon).", "rev-vdW-DF2 single point on a slab in our DFT code, with a search for lower electronic states, 3 runs (128 atoms): 186 to 589 s each on 16 vCPUs (AMD EPYC, Intel Xeon).", "a search for a fragment's poses with the learned potential PET-MAD (138 atoms): 1,441 s on 16 vCPUs (Intel Xeon).", "r²SCAN+rVV10 single point on a slab in our DFT code, with a search for lower electronic states (128 atoms): 221 s on 16 vCPUs (AMD EPYC).", "optB88-vdW single point on a slab in our DFT code, with a search for lower electronic states (128 atoms): 86 s on 16 vCPUs (Intel Xeon).", "RPBE single point on a slab in our DFT code, with a search for lower electronic states (128 atoms): 82 s on 16 vCPUs (Intel Xeon)."]}